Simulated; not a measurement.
{"formula": "Mg10Si3O14F4", "space_group": "Pnnm", "property": "large polarons", "method": {"name": "r²SCAN, by Fröhlich's model and Feynman's solution of it, from the band masses, the Born charges and the vibrations at Γ", "program": "dft", "known_error": "In our tests on six simple semiconductors and halides, the electrons' coupling lay within 20% of the value that follows from measurements in five (listed by Devreese, arXiv:cond-mat/0004497) and was half of it in CuCl (whose measured phonon we took from memory), and holes, edges of d or f bands and compounds of Pb, Bi or Po weren't tested."}, "notes": ["Masses are in electron masses, at the polar phonons' energy from each band edge, and α is the Fröhlich coupling. The model leaves out short-range forces, which can trap a carrier whatever its α.", "Here k is in the reciprocal vectors of the cell that is given.", "The remaining notes are on the crystal's structure and ground state.", "The measured crystal that matches it was made under high pressure, and may be only metastable at normal pressure.", "The gap in r²SCAN is typically 20 to 30% too narrow, by our tests."], "caution": "Some of these results are doubtful; see the notes after them.", "structure": {"cell": {"a": 5.031, "b": 13.944, "c": 8.629}, "sites": [["Mg", "4e", 0, 0, 0.3464], ["Mg", "4f", 0, 0.5, 0.3166], ["Mg", "4g", 0.3356, 0.1707, 0], ["Mg", "8h", 0.1519, 0.8244, 0.1797], ["Si", "2a", 0, 0, 0], ["Si", "4g", 0.0087, 0.3757, 0], ["O", "4g", 0.0074, 0.2563, 0], ["O", "4g", 0.2873, 0.5796, 0], ["O", "4g", 0.3076, 0.9192, 0], ["O", "8h", 0.1461, 0.0732, 0.1458], ["O", "8h", 0.1711, 0.4097, 0.1585], ["F", "8h", 0.0073, 0.2575, 0.3352]], "relaxed_in": "r²SCAN", "starting_structure": "a measured one from the Crystallography Open Database"}, "values": {"electron_frohlich_coupling": 2.1, "electron_polaron_binding_meV": 182, "electron_polaron_mass_m_e": 0.64, "hole_frohlich_coupling": 17.9, "hole_polaron_binding_meV": null, "hole_polaron_mass_m_e": null, "mean_longitudinal_polar_phonon_meV": 85}, "ground_state": {"method": "r²SCAN", "program": "dft", "energy_above_hull_meV_per_atom": 36, "magnetic_order": "none"}, "notes_on_the_results": {"notes": ["ε∞ is 2.67 and ε₀ is 7.91, and 1/ε∞ − 1/ε₀, as a mean over directions, is 0.249. The longitudinal polar modes that screen most lie between 58 and 122 meV.", "Electrons, at Γ: the conductivity mass is 0.43, and α uses ⟨√m⟩² = 0.43. Summed over the polar modes, α is 2.10, and with a mean phonon of 85 meV the length √(ħ/2mω) is 10.3 Å. The polaron is bound by 182 meV, and its mass is 0.64.", "Holes, at a point near k = (0.21, 0.11, 0.47): the conductivity mass is 23, and α uses ⟨√m⟩² = 31, over 2 bands. Summed over the polar modes, α is 17.91, and with a mean phonon of 84 meV the length √(ħ/2mω) is 1.2 Å. The polaron is bound by 3110 meV, and its mass is 52000. The bands' mixing, which is left out, would make the polaron heavier. By direction and band, the masses run from about 17 to 150 or more, so one mass stands for them only roughly. The polaron's binding and mass count as no value, since so strongly coupled a carrier may well trap itself and hop, which a large polaron's model doesn't describe."]}, "run_times": {"this_property": ["r²SCAN DFPT Γ-point phonons, permittivity and Born charges with their ground state (62 atoms, 16 k-points, further k-points of its own for the field's response): 3.5 min on 16 vCPUs (Intel Xeon).", "r²SCAN single point with band energies, 3 runs (62 atoms, 16 k-points): from 34 s (bands at 56 k-points) to 3.1 min (bands at 197 k-points) on 16 vCPUs (Intel Xeon), summing to 5.4 min.", "r²SCAN single point with band energies (62 atoms, 16 k-points, bands at 1 k-point): 39 s on 4 vCPUs (Intel Xeon).", "Together these used 2.4 vCPU-hours."]}}